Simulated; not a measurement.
{"property": "hyperfine couplings of a paramagnetic defect, as ESR and ENDOR would see them", "host": "4H-SiC", "formula": "SiC", "defect": "P on a site of C next to an interstitial O", "symbol": "P_C–O_i", "charge": 0, "spin_S": "1/2", "lies_on": "the quasi-cubic site of C", "method": "Every coupling is calculated by DFT, and not measured, in the plane-wave PAW program VASP 6.6.1 (a patched build), with the tensors as in Szász, Hornos, Marsman and Gali (Phys. Rev. B 88, 075202). Each is under its method's name: the screened hybrid HSE06; DD-PBE0, an unscreened hybrid with a share of 1/ε∞ = 0.151 of exact exchange (with ε∞ from r²SCAN in our DFT code); the meta-GGA r²SCAN; or the GGA PBEsol. With less exact exchange a trapped carrier tends to spread further. The cell has 160 sites, on r²SCAN's lattice from our DFT code, with the Γ point alone, a cutoff of 400 eV and the PAW files C, O, P_GW and Si_GW. The starting structure and the spin came from an earlier search over sites, shapes and spins, in r²SCAN and HSE06 in our DFT code. HSE06 relaxed it at that spin, aiming at forces under 0.05 eV/Å. Each method was then made self-consistent at that one structure and spin, from HSE06's orbitals. To show the one k-point's error, which is probably smaller in the hybrids, PBEsol was also run on a 2×2×2 Monkhorst–Pack mesh. The contact term includes VASP's perturbative term for the core's polarisation at C and O, which VASP finds with a GGA's potential in every method. It leaves out the frozen core's polarisation at P and Si. The calculation is scalar-relativistic, with no spin–orbit coupling, and so has no g shift and no orbital term. It has no vibrations either. Nuclear spins, moments and abundances are from EasySpin's table, after Stone (IAEA INDC(NDS)-0658 and 0650).", "lab_check": "For nuclei other than transition-metal guests' own, the method passed its check against 73 measured couplings of 45 centres: HSE06's median error in a coupling's size was 7%, with 65 within 30%. DD-PBE0's was 7%, r²SCAN's 10% and PBEsol's 19%. HSE06's median error in 16 measured quadrupole couplings' sizes was 8%, and 58 of 71 centres had the point group of their source's model. Signs weren't checked, and many of the measured values were read from abstracts or from others' tables. Another 8 measured centres have no finished calculation.", "known_error": "In tests in HSE06 on a few centres, the largest coupling of the atom with the most spin changed by up to 7% in a cell twice as large (5 centres, in SiC, AlN, Si₃N₄ and HfO₂), by up to 3% with a higher cutoff and finer grids (9 centres), and by under 1% when relaxed further (10). In the first two of those tests, weaker couplings changed by up to 11% and 6%. All of those were at the Γ point. For five more centres in smaller cells of InGaZnO₄, In₂O₃ and ZnO, three of them at a mean-value point, the higher cutoff and finer grids changed none by over 4%. In narrower gaps the spin reaches further, and the errors are larger: for Se⁺ in Si, in PBEsol, 512 sites on a mesh changed the nearest Si's coupling by about 20%, and a weaker one by over a factor of two. Each PAW file was tested on a few small radicals or free ions, against all-electron X2C in PySCF in the same functional, with the coupling's operator by our own code. Each isotope below has VASP's error in a for the worst test with s-like spin, and for the worst with pure p or d spin, whose a comes from polarisation alone, where there was such a test. Those errors are percentages of the all-electron HSE06 value, and a positive one lies on the side away from zero. With p or d spin, much of r²SCAN's and PBEsol's difference from HSE06 in a is this error in the core's treatment, so b and the atoms' spins compare the functionals more fairly. The field gradients weren't tested in that way. Quadrupole couplings of B, Zn, Ga, Ge and In may be somewhat off. Searching 61 defects again, with three times the random moves, found a lower state at 7 of their 183 stable charges (4%).", "definitions": "Couplings are for H = S·A·I, with the state's whole spin S, and include the sign of the isotope's magnetic moment. The isotropic part a is the contact term. The axial part b is half of the dipolar principal value of largest size, so an axial tensor has a + 2b along its axis and a − b across it. At g = 2, 28.0 MHz splits a line by 1 mT. Vzz is the electric field gradient's principal value of largest size, and η is |Vxx − Vyy|/|Vzz|. In the methods other than HSE06, b and Vzz are from the principal values whose axes lie nearest to HSE06's. An atom's spin is the net spin, in electrons, of all the space that is nearer to it than to any other atom, so a vacancy's is shared among its neighbours. The parts by angular momentum are those within its PAW sphere, which misses much of a diffuse orbital and can take in some of a neighbour's. Places are in Å from the defect's middle. They and the axes are in the Cartesian frame of the primitive cell below. A small v is a vacancy.", "notes": ["In the search this charge was never the lowest, at any Fermi level in the gap, so it would be seen only out of equilibrium, as after light or irradiation.", "In HSE06 15% of the net spin lies on the half of the cell's atoms that are furthest from the defect and from its main spins, so its couplings probably depend on the cell's size.", "In PBEsol on the mesh a level is partly filled, or a filled one lies above an empty one, so there the state isn't a gapped ground state at this spin.", "In PBEsol the largest coupling of the atom with the most spin differs between the one k-point and the mesh by 20% of the larger, so the other methods' values may be rough too."], "structure_in_HSE06": {"in_words": "One O lies between the sites, with 1 P at 1.56 Å and 1 Si at 1.62 Å. One P lies 0.46 Å from a 4-fold site of C, with 1 O at 1.56 Å and 3 Si at 2.11 to 2.14 Å. Those two atoms are 1.56 Å apart.", "atoms_as_element_x_y_z_spin": ["O 0.38 0.49 0.47 0.02", "P -0.38 -0.49 -0.47 0.05", "Si 1.95 0.91 0.57 0.15", "Si -0.03 -0.27 -2.53 0.01", "Si -0.05 -2.38 0.43 0.04", "Si -1.92 0.71 0.41 0.03", "C 1.67 0.68 2.42 0.01", "Si 0.02 -0.23 2.82 0.01", "C 1.60 2.53 -0.30 0.02"]}, "spin_on_all_atoms_by_element": {"HSE06": {"C": 0.28, "O": 0.02, "P": 0.05, "Si": 0.65}, "DD-PBE0": {"C": 0.28, "O": 0.02, "P": 0.06, "Si": 0.65}, "r²SCAN": {"C": 0.28, "O": 0.02, "P": 0.06, "Si": 0.65}, "PBEsol": {"C": 0.3, "O": 0.02, "P": 0.06, "Si": 0.63}, "PBEsol on the mesh": {"C": 0.32, "O": 0.01, "P": 0.04, "Si": 0.62}}, "isotopes": {"³¹P": {"I": "1/2", "γ/2π_MHz/T": 17.251, "natural_abundance_percent": 100.0, "tests_on_radicals": {"with s-like spin": {"all_electron_a_in_HSE06_MHz": 1159, "VASP's_error_percent": {"HSE06": 2, "r²SCAN": -4, "PBEsol": 3}}, "with pure p spin": {"all_electron_a_in_HSE06_MHz": 131, "VASP's_error_percent": {"HSE06": 14, "r²SCAN": -21, "PBEsol": 31}}, "VASP's_error_in_b_in_HSE06_percent": -1}}, "¹⁷O": {"I": "5/2", "γ/2π_MHz/T": -5.774, "Q_barn": -0.0256, "natural_abundance_percent": 0.038, "tests_on_radicals": {"with s-like spin": {"all_electron_a_in_HSE06_MHz": -275, "VASP's_error_percent": {"HSE06": 3, "r²SCAN": 15, "PBEsol": 6}}, "with pure p spin": {"all_electron_a_in_HSE06_MHz": -58.8, "VASP's_error_percent": {"HSE06": 5, "r²SCAN": 69, "PBEsol": 19}}, "VASP's_error_in_b_in_HSE06_percent": 2}}, "²⁹Si": {"I": "1/2", "γ/2π_MHz/T": -8.465, "natural_abundance_percent": 4.6832, "tests_on_radicals": {"with s-like spin": {"all_electron_a_in_HSE06_MHz": -416, "VASP's_error_percent": {"HSE06": 1, "r²SCAN": -5, "PBEsol": 2}}, "with pure p spin": {"all_electron_a_in_HSE06_MHz": -145, "VASP's_error_percent": {"HSE06": 3, "r²SCAN": -15, "PBEsol": 8}}, "VASP's_error_in_b_in_HSE06_percent": -1}}, "¹³C": {"I": "1/2", "γ/2π_MHz/T": 10.708, "natural_abundance_percent": 1.07, "tests_on_radicals": {"with s-like spin": {"all_electron_a_in_HSE06_MHz": 288, "VASP's_error_percent": {"HSE06": 1, "r²SCAN": 9, "PBEsol": 5}}, "with pure p spin": {"all_electron_a_in_HSE06_MHz": 83.2, "VASP's_error_percent": {"HSE06": 5, "r²SCAN": 40, "PBEsol": 19}}, "VASP's_error_in_b_in_HSE06_percent": 3}}}, "about_the_shells": "No symmetry was imposed on the runs. The approximate point group has those of the crystal's operations that keep the nearby atoms within 0.07 Å (0.2 Å in a flexible network, if its bonds match), and the main spins and their couplings within 15%, in HSE06 or on a mesh if one was run. Spins and tensors are averaged over it, since the supercell and its k-point often have less symmetry than the defect. Where they split like nuclei by more than that, the group found is too low. A shell is the nuclei of one element that lie about as far from the defect's middle and whose principal values match within about 5% of the largest, by symmetry or by chance. Its values are their mean, and its place, neighbours and axis are those of one of them. Only the defect's own atoms, those with the most spin and the most strongly coupled are given, and none that lies nearly as close to the defect's image in the next cell. The values are for one frozen structure, whose spin can be gathered on fewer atoms than ESR finds. A real centre that hops or tunnels between like distortions shows their average, and one on another of the host's sites may differ.", "approximate_point_group": "C1", "shells": [{"nucleus": "³¹P", "count": 1, "role": "the defect's own", "place_Å": "-0.38 -0.49 -0.47", "from_the_nearest_atom_with_the_most_spin_Å": 2.91, "neighbours": "1 O at 1.56 Å and 3 Si at 2.11 to 2.14 Å", "spin_on_each_atom": {"HSE06": 0.052, "DD-PBE0": 0.055, "r²SCAN": 0.055, "PBEsol": 0.057, "PBEsol on the mesh": 0.043}, "spin_in_its_sphere_in_HSE06": {"s": 0.006, "p": 0.02, "d": 0.005}, "isotropic_a_MHz": {"HSE06": 121, "DD-PBE0": 126, "r²SCAN": 110, "PBEsol": 141, "PBEsol on the mesh": 119}, "axial_b_MHz": {"HSE06": 16.7, "DD-PBE0": 17.4, "r²SCAN": 19.2, "PBEsol": 16.9, "PBEsol on the mesh": 12.7}, "principal_values_in_HSE06_MHz": [155, 106, 103], "axis_of_b_in_HSE06": "0.77 0.56 0.30"}, {"nucleus": "¹⁷O", "count": 1, "role": "the defect's own", "place_Å": "0.38 0.49 0.47", "from_the_nearest_atom_with_the_most_spin_Å": 1.62, "neighbours": "1 P at 1.56 Å and 1 Si at 1.62 Å", "spin_on_each_atom": {"HSE06": 0.017, "DD-PBE0": 0.017, "r²SCAN": 0.016, "PBEsol": 0.017, "PBEsol on the mesh": 0.014}, "spin_in_its_sphere_in_HSE06": {"s": 0.005}, "isotropic_a_MHz": {"HSE06": -48.6, "DD-PBE0": -47.3, "r²SCAN": -48.3, "PBEsol": -42.6, "PBEsol on the mesh": -39.6}, "core's_part_of_a_in_HSE06_MHz": -1.11, "axial_b_MHz": {"HSE06": -1.08, "DD-PBE0": -1.03, "r²SCAN": -1.21, "PBEsol": -0.85, "PBEsol on the mesh": -0.66}, "principal_values_in_HSE06_MHz": [-50.7, -48.1, -46.9], "axis_of_b_in_HSE06": "-0.65 0.23 0.72", "quadrupole_coupling_eQVzz/h_MHz": {"HSE06": -5.39, "DD-PBE0": -5.3, "r²SCAN": -5.34, "PBEsol": -4.97, "PBEsol on the mesh": -5.06}, "η_in_HSE06": 0.73}, {"nucleus": "²⁹Si", "count": 1, "role": "the one with the most spin in HSE06", "place_Å": "1.95 0.91 0.57", "neighbours": "1 O at 1.62 Å and 3 C at 1.85 to 1.89 Å", "spin_on_each_atom": {"HSE06": 0.153, "DD-PBE0": 0.143, "r²SCAN": 0.17, "PBEsol": 0.116, "PBEsol on the mesh": 0.108}, "spin_in_its_sphere_in_HSE06": {"s": 0.013, "p": 0.043, "d": 0.015}, "isotropic_a_MHz": {"HSE06": -110, "DD-PBE0": -102, "r²SCAN": -123, "PBEsol": -87.8, "PBEsol on the mesh": -66.5}, "axial_b_MHz": {"HSE06": -15.4, "DD-PBE0": -14.4, "r²SCAN": -17.6, "PBEsol": -11.6, "PBEsol on the mesh": -10.9}, "principal_values_in_HSE06_MHz": [-141, -95.0, -94.8], "axis_of_b_in_HSE06": "0.86 0.46 0.22"}, {"nucleus": "¹³C", "count": 1, "caution": "Some of these results are doubtful; see the notes after them.", "place_Å": "1.60 2.53 -0.30", "from_the_nearest_atom_with_the_most_spin_Å": 1.87, "neighbours": "4 Si at 1.84 to 1.89 Å", "spin_on_each_atom": {"HSE06": 0.024, "DD-PBE0": 0.023, "r²SCAN": 0.025, "PBEsol": 0.021, "PBEsol on the mesh": 0.019}, "spin_in_its_sphere_in_HSE06": {"s": 0.007, "p": 0.001}, "isotropic_a_MHz": {"HSE06": 55.2, "DD-PBE0": 53.7, "r²SCAN": 58.4, "PBEsol": 49.3, "PBEsol on the mesh": 30.3}, "core's_part_of_a_in_HSE06_MHz": 1.47, "axial_b_MHz": {"HSE06": 0.75, "DD-PBE0": 0.72, "r²SCAN": 0.82, "PBEsol": 0.64, "PBEsol on the mesh": 0.59}, "principal_values_in_HSE06_MHz": [56.7, 55.1, 53.9], "notes_on_the_results": {"caution": ["Between the one k-point and the mesh, PBEsol differs by over a third in this shell's largest hyperfine coupling, so every method is rough there."]}}, {"nucleus": "²⁹Si", "count": 1, "place_Å": "0.02 -0.23 2.82", "from_the_nearest_atom_with_the_most_spin_Å": 3.18, "neighbours": "4 C at 1.91 to 1.93 Å", "spin_on_each_atom": {"HSE06": 0.01, "DD-PBE0": 0.01, "r²SCAN": 0.011, "PBEsol": 0.009, "PBEsol on the mesh": 0.009}, "spin_in_its_sphere_in_HSE06": {"s": 0.005, "p": 0.001, "d": 0.001}, "isotropic_a_MHz": {"HSE06": -49.4, "DD-PBE0": -49.5, "r²SCAN": -49.0, "PBEsol": -46.9, "PBEsol on the mesh": -43.7}, "axial_b_MHz": {"HSE06": -0.38, "DD-PBE0": -0.33, "r²SCAN": -0.51, "PBEsol": -0.23, "PBEsol on the mesh": -0.15}, "principal_values_in_HSE06_MHz": [-50.2, -49.2, -48.9], "axis_of_b_in_HSE06": "0.84 0.51 -0.18"}, {"nucleus": "¹³C", "count": 1, "place_Å": "6.14 -0.28 -0.28", "from_the_nearest_atom_with_the_most_spin_Å": 4.44, "neighbours": "4 Si at 1.87 to 1.89 Å", "spin_on_each_atom": {"HSE06": 0.012, "DD-PBE0": 0.012, "r²SCAN": 0.013, "PBEsol": 0.011, "PBEsol on the mesh": 0.012}, "spin_in_its_sphere_in_HSE06": {"s": 0.005, "p": 0.003}, "isotropic_a_MHz": {"HSE06": 38.8, "DD-PBE0": 36.9, "r²SCAN": 38.8, "PBEsol": 32.7, "PBEsol on the mesh": 39.9}, "core's_part_of_a_in_HSE06_MHz": 0.44, "axial_b_MHz": {"HSE06": 0.57, "DD-PBE0": 0.55, "r²SCAN": 0.64, "PBEsol": 0.48, "PBEsol on the mesh": 0.57}, "principal_values_in_HSE06_MHz": [40.0, 38.3, 38.2], "axis_of_b_in_HSE06": "0.91 -0.26 -0.32"}, {"nucleus": "¹³C", "count": 1, "caution": "Some of these results are doubtful; see the notes after them.", "place_Å": "-1.64 -3.02 -0.29", "from_the_nearest_atom_with_the_most_spin_Å": 5.4, "neighbours": "4 Si at 1.86 to 1.90 Å", "spin_on_each_atom": {"HSE06": 0.013, "DD-PBE0": 0.014, "r²SCAN": 0.014, "PBEsol": 0.016, "PBEsol on the mesh": 0.012}, "spin_in_its_sphere_in_HSE06": {"s": 0.005, "p": 0.004}, "isotropic_a_MHz": {"HSE06": 37.8, "DD-PBE0": 40.5, "r²SCAN": 37.2, "PBEsol": 46.5, "PBEsol on the mesh": 26.4}, "core's_part_of_a_in_HSE06_MHz": 0.39, "axial_b_MHz": {"HSE06": 0.78, "DD-PBE0": 0.81, "r²SCAN": 0.8, "PBEsol": 0.85, "PBEsol on the mesh": 0.72}, "principal_values_in_HSE06_MHz": [39.4, 37.3, 36.8], "axis_of_b_in_HSE06": "0.57 0.65 0.50", "notes_on_the_results": {"caution": ["Between the one k-point and the mesh, PBEsol differs by over a third in this shell's largest hyperfine coupling, so every method is rough there."]}}, {"nucleus": "²⁹Si", "count": 1, "caution": "Some of these results are doubtful; see the notes after them.", "place_Å": "4.62 0.63 0.35", "from_the_nearest_atom_with_the_most_spin_Å": 2.69, "neighbours": "4 C at 1.88 to 1.90 Å", "spin_on_each_atom": {"HSE06": 0.048, "DD-PBE0": 0.045, "r²SCAN": 0.051, "PBEsol": 0.038, "PBEsol on the mesh": 0.036}, "spin_in_its_sphere_in_HSE06": {"s": 0.003, "p": 0.004, "d": 0.011}, "isotropic_a_MHz": {"HSE06": -29.0, "DD-PBE0": -28.9, "r²SCAN": -27.6, "PBEsol": -31.3, "PBEsol on the mesh": -11.2}, "axial_b_MHz": {"HSE06": -1.5, "DD-PBE0": -1.42, "r²SCAN": -1.54, "PBEsol": -1.22, "PBEsol on the mesh": -1.24}, "principal_values_in_HSE06_MHz": [-31.9, -27.6, -27.3], "axis_of_b_in_HSE06": "-0.59 0.51 0.63", "notes_on_the_results": {"caution": ["Between the one k-point and the mesh, PBEsol differs by over a third in this shell's largest hyperfine coupling, so every method is rough there."]}}], "agreement_between_methods": {"about": "Each is against HSE06. The overlap is 1 − Σ|s − s′|/Σ(|s| + |s′|) over all atoms, and is 1 where their spins are the same. The counts and the mean are over the shells above that have a principal value of 5 MHz or more in HSE06, and the mean is of the changes' sizes, in the principal value whose axis lies nearest to that of HSE06's largest.", "DD-PBE0": {"overlap_of_the_atoms'_spins": 0.98, "shells_with_the_same_sign_of_a": "8 of 8", "same_strongest_shell": true, "mean_change_in_the_largest_principal_value_percent": 4}, "r²SCAN": {"overlap_of_the_atoms'_spins": 0.96, "shells_with_the_same_sign_of_a": "8 of 8", "same_strongest_shell": false, "mean_change_in_the_largest_principal_value_percent": 4}, "PBEsol": {"overlap_of_the_atoms'_spins": 0.92, "shells_with_the_same_sign_of_a": "8 of 8", "same_strongest_shell": true, "mean_change_in_the_largest_principal_value_percent": 13}}, "host_crystal": {"space_group": "P6_3mc", "primitive_cell_Å": ["3.0779 0.0000 0.0000", "-1.5390 2.6655 0.0000", "0.0000 0.0000 10.0772"], "supercell_matrix": [[0, 4, 0], [2, -1, -1], [-5, -2, 0]], "nearest_image_Å": 12.3}, "run_times": ["a rough start in PBEsol or PBEsol+U, an HSE06 relaxation, and the couplings in HSE06 and then in the three other methods, and in PBEsol on a mesh, in VASP (161 atoms): 5,075 s on 16 vCPUs (AMD EPYC)."]}